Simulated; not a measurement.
{"formula": "As2S3O12", "space_group": "P2_1/c", "property": "dielectric response", "method": {"name": "r²SCAN perturbation theory for the field, and r²SCAN+rVV10 finite displacements for the vibrations, at 0 K", "program": "dft", "known_error": "In our tests against measurements, in r²SCAN, electronic permittivities of main-group and closed-shell compounds were typically 4% too high (65 crystals), and static ones under 20 were 4% off (85, mostly measured at room temperature)."}, "notes": ["The indices and the reflectance, at normal incidence, hold well below the gap and above the vibrations, and the polarisability is by Clausius and Mossotti's relation. A single permittivity is a mean over directions, and the single index and the reflectance follow from the mean electronic permittivity. The principal indices are listed lowest first, and the birefringence is their spread.", "Tensors have x along a and y in the plane of a and b, and a Born tensor is that of the atom at its site's listed position, with a row for each direction of the field. An element's sites are numbered in the structure's order.", "The listed frequencies are harmonic, at Γ and transverse, with each degenerate set given once. Stability away from Γ wasn't calculated.", "The remaining notes are on the crystal's structure and ground state.", "The gap in r²SCAN+rVV10 is typically 20 to 30% too narrow, by our tests."], "caution": "Some of these results are doubtful; see the notes after them.", "structure": {"cell": {"a": 9.371, "b": 5.201, "c": 19.01, "beta": 89.76}, "sites": [["As", "4e", 0.1251, 0.1803, 0.3686], ["As", "4e", 0.3718, 0.2517, 0.1288], ["S", "4e", 0.1424, 0.5805, 0.6842], ["S", "4e", 0.1969, 0.0501, 0.5139], ["S", "4e", 0.4209, 0.1448, 0.8489], ["O", "4e", -0.0004, 0.5552, 0.6424], ["O", "4e", 0.1081, 0.0531, 0.5761], ["O", "4e", 0.1417, 0.2371, 0.9635], ["O", "4e", 0.156, 0.6676, 0.2125], ["O", "4e", 0.1511, 0.1382, 0.2303], ["O", "4e", 0.2174, 0.6831, 0.9761], ["O", "4e", 0.2624, 0.0709, 0.8454], ["O", "4e", 0.253, 0.5414, 0.6241], ["O", "4e", 0.3449, 0.1633, 0.5359], ["O", "4e", 0.4282, 0.1001, 0.3789], ["O", "4e", 0.4912, 0.095, 0.7833], ["O", "4e", 0.4793, 0.5521, 0.4037]], "relaxed_in": "r²SCAN+rVV10", "starting_structure": "a measured one from the Crystallography Open Database"}, "values": {"static_permittivity": 7.56, "electronic_permittivity": 2.85, "ionic_permittivity": 4.71, "refractive_index": 1.69, "principal_refractive_indices": [1.638, 1.674, 1.747], "birefringence": 0.108, "reflectance_below_the_gap": 0.065, "electronic_polarisability_Å3_per_formula_unit": 21.1, "static_permittivity_tensor": [[10.1, 0, 0.18], [0, 5.29, 0], [0.18, 0, 7.33]], "electronic_permittivity_tensor": [[3.03, 0, 0.07], [0, 2.68, 0], [0.07, 0, 2.82]], "born_charges_e": [{"site": "As1", "mean": 3.48, "tensor": [[4.01, 0.21, -0.05], [0.09, 2.4, -0.41], [-0.07, -0.4, 4.03]]}, {"site": "As2", "mean": 3.34, "tensor": [[3.72, 0.24, 0.34], [0.18, 3.53, -0.36], [0.18, -0.7, 2.78]]}, {"site": "S1", "mean": 3.87, "tensor": [[4.7, -0.06, -0.01], [-1.24, 3.3, 0.11], [0.22, -0.58, 3.61]]}, {"site": "S2", "mean": 3.54, "tensor": [[3.36, 0.07, 0.02], [0.74, 2.93, -0.25], [1.5, -0.5, 4.31]]}, {"site": "S3", "mean": 3.74, "tensor": [[4.68, -0.32, 0.88], [-1.03, 3.68, -0.2], [-0.52, -0.01, 2.87]]}, {"site": "O1", "mean": -1.74, "tensor": [[-3.01, 0.92, -0.97], [0.88, -1.17, 0.27], [-0.93, 0.38, -1.04]]}, {"site": "O2", "mean": -1.35, "tensor": [[-1.52, -0.18, 0.6], [-0.49, -0.84, 0.29], [0.31, 0.07, -1.69]]}, {"site": "O3", "mean": -1.69, "tensor": [[-0.83, -0.19, -0.45], [-0.09, -1.05, -0.55], [-0.77, -0.64, -3.19]]}, {"site": "O4", "mean": -1.16, "tensor": [[-1.03, 0.08, -0.03], [-0.06, -1.48, 0.23], [-0.04, 0.16, -0.96]]}, {"site": "O5", "mean": -1.46, "tensor": [[-1.02, -0.17, 0.01], [-0.2, -1.37, -0.55], [0.08, -0.8, -1.99]]}, {"site": "O6", "mean": -1.06, "tensor": [[-0.75, -0.06, -0.02], [-0.02, -1.23, 0.16], [-0.15, 0.16, -1.19]]}, {"site": "O7", "mean": -1.78, "tensor": [[-3.48, 0.54, 0.07], [0.56, -1.14, -0.16], [0.48, -0.3, -0.73]]}, {"site": "O8", "mean": -1.76, "tensor": [[-2.28, 1.12, 0.81], [1.08, -1.7, -0.29], [0.76, -0.27, -1.3]]}, {"site": "O9", "mean": -1.66, "tensor": [[-1.79, -0.54, -0.82], [-0.76, -0.95, -0.76], [-1.25, -0.62, -2.25]]}, {"site": "O10", "mean": -1.45, "tensor": [[-1.47, 0.4, -0.12], [0.33, -2.07, 0.38], [0.09, 0.29, -0.81]]}, {"site": "O11", "mean": -1.23, "tensor": [[-1.24, 0.3, 0.13], [0.34, -0.95, 0], [0.23, -0.01, -1.49]]}, {"site": "O12", "mean": -1.63, "tensor": [[-2.05, -1.53, -0.38], [-1.03, -1.89, -0.49], [-0.13, -0.41, -0.95]]}], "infrared_active_frequencies_cm-1": [19, 25, 52, 55, 61, 73, 75, 80, 91, 93, 101, 102, 110, 118, 127, 129, 133, 139, 140, 146, 146, 158, 163, 164, 168, 170, 180, 190, 192, 211, 212, 226, 226, 250, 256, 269, 274, 277, 277, 346, 353, 368, 372, 375, 377, 383, 384, 389, 397, 399, 404, 509, 510, 518, 521, 526, 527, 590, 592, 593, 593, 605, 607, 631, 631, 642, 646, 653, 656, 663, 666, 675, 675, 682, 690, 809, 818, 826, 849, 869, 882, 883, 902, 916, 918, 964, 969, 1141, 1147, 1159, 1171, 1181, 1191, 1317, 1338, 1355, 1364, 1380, 1388], "permittivity_that_each_adds": [0.01, 0.23, 0.01, 0.01, 0.03, 0.14, 0.11, 0.0, 0.41, 0.02, 0.02, 0.0, 0.28, 0.02, 0.03, 0.05, 0.08, 0.11, 0.17, 0.28, 0.0, 0.04, 0.3, 0.02, 0.01, 0.05, 0.19, 0.05, 0.0, 0.07, 0.02, 0.04, 0.02, 0.02, 0.01, 0.05, 0.0, 0.0, 0.01, 0.32, 0.0, 0.13, 0.01, 0.02, 0.07, 0.0, 0.04, 0.12, 0.05, 0.01, 0.0, 0.01, 0.01, 0.02, 0.01, 0.01, 0.02, 0.01, 0.0, 0.01, 0.0, 0.0, 0.01, 0.01, 0.07, 0.02, 0.03, 0.02, 0.0, 0.02, 0.0, 0.01, 0.03, 0.04, 0.0, 0.33, 0.0, 0.07, 0.06, 0.03, 0.0, 0.02, 0.0, 0.01, 0.01, 0.01, 0.0, 0.01, 0.01, 0.03, 0.01, 0.01, 0.01, 0.02, 0.02, 0.01, 0.0, 0.01, 0.0], "other_optical_frequencies_cm-1": [24, 31, 36, 39, 50, 60, 62, 65, 73, 73, 79, 85, 89, 94, 95, 111, 113, 121, 128, 131, 138, 141, 146, 147, 149, 162, 166, 173, 179, 184, 194, 195, 215, 219, 222, 225, 250, 256, 259, 266, 280, 281, 344, 346, 355, 356, 374, 374, 377, 378, 381, 386, 410, 411, 511, 513, 518, 520, 530, 537, 591, 592, 598, 598, 609, 611, 630, 631, 634, 635, 647, 648, 658, 658, 677, 678, 692, 692, 805, 806, 819, 822, 877, 877, 884, 885, 914, 917, 987, 990, 1142, 1149, 1157, 1159, 1177, 1199, 1330, 1337, 1354, 1361, 1363, 1367], "highest_polar_longitudinal_frequency_cm-1": 1397}, "ground_state": {"method": "r²SCAN+rVV10", "program": "dft", "energy_above_hull_meV_per_atom": 0, "magnetic_order": "none"}, "notes_on_the_results": {"notes": ["Of the 4.71 that the ions add to the mean permittivity, 0.41 comes from the vibration at 91 cm⁻¹ (kinetic energy 60% O, 25% As and 16% S). The lowest vibration that adds 0.1 or more is at 25 cm⁻¹ (46% O, 32% As and 22% S), and adds 0.23. The polar vibrations' mean frequency, weighted by what each adds and taken over inverse squares, is 91 cm⁻¹. That leaves out those under 25 cm⁻¹, which together add only 0.01.", "The lowest optical vibration's kinetic energy is 46% O, 33% As and 21% S, and the highest one's 54% O and 46% S.", "The lowest frequency is too near zero to tell whether the crystal would distort, since for such a vibration a real one under 20 cm⁻¹ can't be told from an imaginary one.", "The structure's symmetry forbids piezoelectricity."]}, "run_times": {"this_property": ["r²SCAN+rVV10 finite-difference Γ-point phonons with their ground state (68 atoms, 12 k-points): 51 min on 16 vCPUs (Intel Xeon).", "r²SCAN DFPT permittivity and Born charges with their ground state (68 atoms, 12 k-points, further k-points of its own for the field's response): 1.8 min on 16 vCPUs (Intel Xeon).", "Together these used 14 vCPU-hours."]}}